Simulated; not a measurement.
{"property": "binding of a point defect to a dislocation", "host": "ZnTe", "host_structure": "zinc-blende", "dislocation": "30° Shockley partial", "burgers_vector": "1/6⟨112⟩, 2.50 Å long", "line": "⟨110⟩", "glide_plane": "{111}", "core": "Te core", "form": "a bonding that the learned potential proposed", "defect": "interstitial Na", "series": ["Interstitials at the 30° Shockley partial (Te core) in ZnTe, by defect", "Interstitial Na at the dislocations of ZnTe, by dislocation"], "definition": "The defect's energy in the perfect crystal less that at its best place found at the core, each over the same cell without it, so that a positive value means attraction. The defect is defined by the atoms added and removed, and may take any shape. The main value has the Fermi level at the middle of each method's own gap, and on each side the charge that HSE06 makes stable there, among those found. The cores' own bands keep their filling.", "cell": "A periodic cell of 576 atoms, 17.3 Å long along the line, has two straight dislocations of opposite sign, joined by a ribbon of intrinsic stacking fault. Each lies 21 Å from the nearest other, and the cell was strained to cancel its mean stress, except along the line. The two cores are chemically unlike, and can carry opposite charges, which shifts each one's electrostatic potential. One dislocation takes the defect.", "method": "Plane-wave PAW DFT in our DFT code, at 0 K, with no vibrations or spin–orbit coupling. Every run has a cutoff of 330 eV (the middle of its fade, and below the program's default for many elements), with our DFT code's larger frozen core for Te, and Gaussian smearing of 0.01 eV. r²SCAN relaxed the structures, at its own lattice. The values in HSE06 and a dielectric-dependent r²SCAN hybrid (12.7% exact exchange, which is 1/ε∞ in r²SCAN) are single points on those. Each supercell's energy follows our DFT code's search for lower electronic states, magnetic ones included. The reference is a perfect supercell of 576 atoms with the same length along the line. Forces are under 0.02 eV/Å, at the k-point (¼, ¼, ¼). Charged cells have Kumagai and Oba's correction, with r²SCAN's static permittivity (a mean of 10.5), and the two cells are aligned by the potential at the atoms farthest from the cores. A charge counts only where our own test finds its carriers bound to the defect, and not spread through the cell or along a core. A carrier that only a hybrid's own relaxation would trap is missed.", "search": "At the core the learned potential PET-MAD made 96 relaxations, from unlike hollows and other places and from random leaps. At each charge of the main search another learned potential relaxed 76 starts. In 168 more in all, the interstitial had changed places with a near atom. DFT relaxed 18 structures: the lowest of those, and at other charges its own lowest. The perfect crystal was searched likewise, with 11 in DFT.", "known_errors": "This kind of calculation missed its small check against measurements. In Si, r²SCAN binds neutral O 44% and neutral B 90% more strongly than measured, and neutral Au 53% more weakly, though measurements average over sites. A weaker check of sites, mostly against images of nitride alloys, passed with 9 of 10: in eight cases in GaN, AlN and diamond (four from one experiment) r²SCAN puts the solute on the observed side of the core, as its size alone would, and in GaN it picks the dislocation that gathers more Al, but not the one that gathers more Mg. Binding energies in other hosts, and the charge levels, are unchecked. In 15 repeats, a cell with 1.8 times the atoms changed r²SCAN's binding by 0.025 eV (3%) on average, and by up to 0.08 eV (20%) for a charged dopant in GaAs. In 5, a longer line changed it by 0.016 eV (1%) on average. In 29 random cases, two searches from different seeds, one twice as wide and neither with exchanges of atoms, gave main values within 0.05 eV in 25. For a vacancy and an interstitial in SiC they differed by 0.6 and 0.7 eV (19 and 66%). In 6 cases the energy at some charge differed by over 0.1 eV, so the other charges and the levels are less sure. On 67 bindings in 14 semiconductors, r²SCAN in VASP differed by 0.024 eV (2%) on average, and at most by 0.18 eV (43%), for Cu in InP. That leaves out five in which VASP ended in another spin state, and those in which it gave no value. In 58 tests of r²SCAN, PBEsol and RPBE on small cells, these settings gave forces within 0.5% of those at 600 eV with the default cores.", "doubts": ["A charged defect's binding here includes the electrostatic potential of a charged line, which depends on the distance to the other core, and in a real crystal on its screening."], "charge": {"at_the_core": 1, "in_the_perfect_crystal": 1}, "binding_energy_eV": {"r²SCAN": 0.92, "HSE06": 0.96, "dielectric-dependent r²SCAN hybrid": 0.97}, "agreement": "All find attraction. They span 0.05 eV, or 5% of their mean size.", "by_charge": {"+3": {"r²SCAN at the core": "5 Te + 6 Zn at 2.98–3.69 Å, 0.0 μB, but not stable while the clean core is neutral, so the core itself may hold these carriers", "r²SCAN in the perfect crystal": "leaves holes in a band"}, "+2": {"r²SCAN at the core": "5 Zn + 6 Te at 3.03–3.75 Å, 1.0 μB, but not stable while the clean core is neutral, so the core itself may hold these carriers", "r²SCAN in the perfect crystal": "not calculated"}, "+1": {"r²SCAN at the core": "6 Te + 4 Zn at 2.98–3.48 Å, 0.0 μB", "r²SCAN in the perfect crystal": "4 Zn + 6 Te at 2.83–3.09 Å, 0.0 μB", "binding_eV": {"r²SCAN": 0.92, "HSE06": 0.96}}, "0": {"r²SCAN at the core": "changes the other dislocation's bonds, probably by passing carriers to it", "r²SCAN in the perfect crystal": "4 Te + 1 Zn at 2.74–3.01 Å, 1.0 μB, and metastable, as freeing carriers to a band gains 0.75 eV"}, "−1": {"r²SCAN at the core": "not calculated", "r²SCAN in the perfect crystal": "4 Te + 1 Zn at 2.79–2.96 Å, 0.0 μB, and metastable, as freeing carriers to a band gains 0.32 eV"}, "−3": {"r²SCAN at the core": "not calculated", "r²SCAN in the perfect crystal": "leaves electrons in a band"}}, "charge_levels": {"about": "Transitions between the charges that count, in eV above the perfect crystal's valence edge, so with no shallow, hydrogen-like ones. HSE06 has only the charges that r²SCAN makes stable in or near its gap, at the core or in the crystal. The core's are given only within the window in which the clean core stays neutral, as judged by the clean array's bands and by opening or forming a bond to trap two carriers, with like trials of one. Here it's narrowed by a deeper trap, which separate runs found by relaxing a guest's charged form without the guest.", "r²SCAN": {"crystal's_gap": 1.8, "in_the_perfect_crystal": "none found", "window": [0.48, 1.64], "at_the_core": "none found", "binding_eV_with_the_Fermi_level_at_the_window's_ends": [0.94, 0.92]}, "HSE06": {"crystal's_gap": 2.24, "in_the_perfect_crystal": "none found", "window": [0.8, 2.08], "at_the_core": "none found", "binding_eV_with_the_Fermi_level_at_the_window's_ends": [0.96, 0.96]}}, "by_place": {"about": "r²SCAN's binding at each unlike place that it relaxed, with the charge +1 there and in the perfect crystal.", "columns": ["x from the core's middle (Å)", "y", "the clean site's volume (% over the crystal's)", "nearest atoms", "binding (eV)"], "rows": [[-2.6, 1.2, 1.4, "6 Te + 4 Zn at 2.98–3.48 Å", 0.92], [-2.6, 1.4, 2.5, "6 Te + 4 Zn at 2.97–3.53 Å", 0.9], [2.0, 1.0, 1.2, "5 Te + 4 Zn at 2.92–3.48 Å", 0.87], [2.0, 1.1, 2.7, "6 Te + 4 Zn at 2.90–3.58 Å", 0.81]]}, "structures_in_r²SCAN": {"about": "Of the main states. Atoms are given in Å from the guest, with z along the line, and at the core y normal to {111}. The crystal's nearest neighbours are 2.65 Å apart. An interstitial's clean site is the six nearest atoms of the clean cell. A Löwdin charge depends on its basis, and suits only a comparison of the two places.", "clean_core": {"period_ang": 8.65, "in_8.65_ang_of_line": {"rings_of_3_4_5_or_7_atoms": {"4": 1}, "atoms_without_their_four_usual_neighbours": {"Te bonded to 3 Zn": 2}}, "shortest_and_longest_bonds_ang": {"Zn–Te": [2.56, 2.75]}, "least_and_greatest_bond_angle_deg": [84, 134]}, "at_the_core": {"ang_from_the_core's_middle": 2.8, "side": "away from the extra half-plane (stretched)", "clean_site's_Voronoi_volume_percent_over_the_crystal's": 1.4, "electron's_potential_energy_at_the_clean_site_over_the_far_atoms'_eV": 0.53, "nearest_atoms": "6 Te + 4 Zn at 2.98–3.48 Å", "host_atoms_that_moved_over_0.3_bonds": 1, "Lowdin_charge_e": 0.58, "moment_added_to_the_cell_muB": 0.0, "charge_correction_eV": 0.06, "atoms": ["Na 0.00 0.00 0.00", "Te 0.48 -1.79 -2.34", "Te 0.54 -1.77 2.36", "Zn -1.88 -0.80 2.22", "Te -1.52 1.93 -1.86", "Zn -1.89 -0.76 -2.35", "Te 2.44 1.84 0.68", "Zn 2.76 -0.86 1.22", "Zn 1.11 2.74 -1.61", "Te -3.08 -1.61 -0.06", "Te -1.51 1.88 2.51", "Zn -2.77 2.79 0.34", "Zn 1.09 2.68 2.79", "Zn 2.74 -0.87 -3.26", "Te 4.02 -1.67 -0.94", "Zn 0.47 -4.31 1.81", "Te 2.40 1.79 -3.68"]}, "in_the_perfect_crystal": {"nearest_atoms": "4 Zn + 6 Te at 2.83–3.09 Å", "host_atoms_that_moved_over_0.3_bonds": 0, "Lowdin_charge_e": 0.57, "moment_added_to_the_cell_muB": 0.0, "charge_correction_eV": 0.07, "atoms": ["Na 0.00 0.00 0.00", "Zn 1.33 -0.94 -2.31", "Zn 1.34 -0.95 2.31", "Zn -2.67 -0.94 0.00", "Zn 0.00 2.83 0.00", "Te -1.26 -1.78 2.18", "Te -2.52 1.78 0.00", "Te 1.26 1.78 2.18", "Te -1.26 -1.78 -2.18", "Te 1.26 1.78 -2.18", "Te 2.52 -1.78 0.00"]}}, "run_times": ["r²SCAN relaxation of the host alone in the dipole's cell, with a search for lower electronic states, in our DFT code (576 atoms): 57 s on one H100.", "a search of a defect's sites and shapes, with the learned potential PET-MAD, 2 runs (576 atoms): 333 s each on 16 vCPUs (AMD EPYC, Intel Xeon).", "r²SCAN relaxation of the defect in the dipole's cell, with a search for lower electronic states, in our DFT code, 18 runs (577 atoms): 54 to 156 s each on one H100.", "relaxations with a learned potential, and not DFT, 15 runs (577 atoms): 5 to 18 s each on one shared H100.", "r²SCAN relaxation of the host after the guest has left, in the dipole's cell, with a search for lower electronic states, in our DFT code, 3 runs (576 atoms): 63 to 87 s each on one H100.", "HSE06 single point of the defect in the dipole's cell, with a search for lower electronic states, in our DFT code, 3 runs (577 atoms): 131 to 137 s each on one H100.", "HSE06 single point of the host alone in the dipole's cell, with a search for lower electronic states, in our DFT code (576 atoms): 124 s on one H100.", "r²SCAN relaxation of carriers that the clean core traps, in the dipole's cell, with a search for lower electronic states, in our DFT code, 7 runs (576 atoms): 152 to 400 s each on one H100.", "HSE06 single point of carriers that the clean core traps, in the dipole's cell, with a search for lower electronic states, in our DFT code, 2 runs (576 atoms): 153 to 161 s each on one H100.", "dielectric-dependent r²SCAN hybrid single point of the defect in the dipole's cell, with a search for lower electronic states, in our DFT code (577 atoms): 192 s on one H100.", "dielectric-dependent r²SCAN hybrid single point of the host alone in the dipole's cell, with a search for lower electronic states, in our DFT code (576 atoms): 190 s on one H100.", "r²SCAN relaxation of the host alone in the perfect supercell, with a search for lower electronic states, in our DFT code (576 atoms): 49 s on one H100.", "r²SCAN relaxation of the defect in the perfect supercell, with a search for lower electronic states, in our DFT code, 11 runs (577 atoms): 52 to 91 s each on one H100.", "HSE06 single point of the defect in the perfect supercell, with a search for lower electronic states, in our DFT code, 2 runs (577 atoms): 132 to 142 s each on one H100.", "HSE06 single point of the host alone in the perfect supercell, with a search for lower electronic states, in our DFT code (576 atoms): 127 s on one H100.", "dielectric-dependent r²SCAN hybrid single point of the defect in the perfect supercell, with a search for lower electronic states, in our DFT code (577 atoms): 183 s on one H100.", "dielectric-dependent r²SCAN hybrid single point of the host alone in the perfect supercell, with a search for lower electronic states, in our DFT code (576 atoms): 191 s on one H100."]}